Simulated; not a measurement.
{"formula": "CsAgHfBr6", "space_group": "P-31c", "property": "electric field gradients and quadrupole couplings", "method": {"name": "r²SCAN+rVV10", "program": "dft", "known_error": "In our tests on 74 crystals, 83 quadrupole couplings of various elements lay typically 10% from the measured ones, and within 25% four times in five, though small ones can be far off."}, "notes": ["The gradients are for atoms at rest. Vzz is the tensor's principal value of largest size. A coupling is the size of eQVzz/h, for the isotope's tabulated quadrupole moment Q (Stone, IAEA, INDC(NDS)-0833, 2021).", "Spin–orbit coupling is left out, which can move the gradients at and beside Hf. In our tests it moved some heavy elements' by next to nothing, and Bi's in Bi₂Se₃ by over half.", "The remaining notes are on the crystal's structure and ground state.", "r²SCAN+rVV10 puts Cu's and Ag's filled d levels too high, so such a compound's gap is typically 1 to 2 eV too narrow, and can close."], "values": {"sites": {"Cs": {"Vzz_1e21_V_per_m2": -5.13, "asymmetry": 0.0, "isotope": "133Cs", "quadrupole_coupling_size_MHz": 0.425, "highest_NQR_line_MHz": 0.091}, "Ag": {"Vzz_1e21_V_per_m2": 1.11, "asymmetry": 0.0}, "Hf": {"Vzz_1e21_V_per_m2": -1.71, "asymmetry": 0.0, "isotope": "177Hf", "quadrupole_coupling_size_MHz": 139, "highest_NQR_line_MHz": 29.8}, "Br": {"Vzz_1e21_V_per_m2": 13.7, "asymmetry": 0.66, "Vzz_axis": "towards a neighbouring Hf", "isotope": "79Br", "quadrupole_coupling_size_MHz": 103, "highest_NQR_line_MHz": 54.9}}}, "structure": {"cell": {"a": 7.084, "c": 15.941}, "sites": [["Cs", "2b", 0, 0, 0], ["Ag", "2c", "1/3", "2/3", 0.25], ["Hf", "2d", "2/3", "1/3", 0.25], ["Br", "12i", 0.0255, 0.376, 0.654]], "relaxed_in": "r²SCAN+rVV10", "starting_structure": "a calculated one from the Alexandria database"}, "ground_state": {"method": "r²SCAN+rVV10", "program": "dft", "energy_above_hull_meV_per_atom": 74, "magnetic_order": "none"}, "notes_on_the_results": {"notes": ["By Löwdin's projections, Br's p orbital along the axis of Vzz holds 1.71 electrons, and the two across it 1.84 each on average. These counts move charge from anions to cations, so they compare only between sites with like neighbours, and to about 0.03 electron. In our tests an imbalance of under 0.2 electron followed the gradient poorly."]}, "run_times": {"this_property": ["r²SCAN+rVV10 single point with electric field gradients (18 atoms, 75 k-points): 10 s on 16 vCPUs (Intel Xeon).", "r²SCAN+rVV10 single point (18 atoms, 75 k-points): 22 s on 16 vCPUs (Intel Xeon).", "Together these used 8.5 vCPU-minutes."]}}